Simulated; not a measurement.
{"formula": "HgCdSeS", "space_group": "R3m", "property": "point defect", "of": {"defect": "La on Hg's site"}, "method": {"name": "HSE06 supercell at one k-point, with the atoms held where r²SCAN+rVV10 left them after a search in PBEsol, and corrected for its size", "program": "VASP 6.6.1, with our DFT code for the band gap and the permittivities, and pydefect 0.10.1 for the correction"}, "notes": ["A shallow level's depth isn't the hybrid's own, since the model takes its mass and permittivity from the study in r²SCAN.", "The remaining notes are on the crystal's structure and ground state.", "The ground state's two gaps alone don't show whether spin–orbit coupling has inverted the bands."], "caution": "Some of these results are doubtful; see the notes after them.", "values": {"host_band_gap_eV": 0.69, "stable_charges": [1, 0], "transition_levels": [{"charges": "+1/0", "above_valence_band_eV": 0.69, "below_conduction_band_eV": 0.0, "kind": "shallow donor"}]}, "structure": {"cell": {"a": 4.239, "c": 20.782}, "sites": [["Hg", "3a", 0, 0, 0], ["Cd", "3a", 0, 0, 0.4917], ["Se", "3a", 0, 0, 0.6192], ["S", "3a", 0, 0, 0.1227]], "relaxed_in": "r²SCAN+rVV10", "starting_structure": "a calculated one from the Alexandria database"}, "ground_state": {"method": "r²SCAN+rVV10", "program": "our DFT code", "energy_above_hull_meV_per_atom": 37, "magnetic_order": "none"}, "notes_on_the_results": {"notes": ["Charges from +1 to −1 were calculated, in a supercell of 48 atoms whose images lie 11.2 Å apart. There, at one mean-value k-point, away from Γ, VASP relaxed ten defect structures with PBEsol, and then, with r²SCAN+rVV10, the best at each charge that the defect held. A relaxation stops, often at its first step in the second functional, once it is predicted to gain under 4 meV more in the first or 8 meV in the second, and that gain is counted. One that runs out of steps may have up to 50 meV left. The size correction (after Kumagai and Oba) uses a static permittivity of 13.1 to 15.6 by axis, from our DFT code's perturbation theory with r²SCAN. That functional gives this crystal a direct gap of only 0.21 eV, so the permittivity is a rough one, from a coarse k-mesh that avoids the points of high symmetry.", "VASP then ran HSE06 on two of the defect's structures and on the perfect cell, with the atoms held. Those are the states that were stable in r²SCAN or might become so, with any other spin that lay lowest in PBEsol but that neither of the two could hold, and the hybrid hasn't tested any other charge. The valence-band top is the perfect cell's highest level, moved by r²SCAN's step from its k-point to the true top, and the gap of 0.7 eV is HSE06's by our DFT code. These values leave out spin–orbit coupling, which narrows the ground state's gap by 0.08 eV.", "As the Fermi level rises through the gap, the defect's charge goes from +1 to 0. (+1/0) is shallow: no deeper state of its electron was found, and a hydrogen-like model with a calculated band mass of 0.069 free-electron masses binds it by under 0.01 eV. No negative state was found to be stable in the gap.", "Counting from the valence-band top, the study from r²SCAN+rVV10's energies, in the same gap, has (+1/0) shallow, under 0.01 eV from the conduction-band bottom by a hydrogen-like model.", "At a charge of +1, it has 1 S at 2.76 Å and 3 Se at 2.85 Å, where Hg had 1 S at 2.55 Å and 3 Se at 2.64 Å.", "In HSE06 some of the charge is in a band at a charge of 0, so that state is left out.", "Where La has a partly filled d or f shell, its levels are less sure, since its structures and spins come from semilocal functionals, and a hybrid too can misplace such a shell. At a charge of −1 the extra electrons spread widely from each of the search's usual starting structures that settled in PBEsol, whose conduction band lies too low. So four distorted starting structures were relaxed again at a k-point where that band lies 0.64 eV higher. None gave a settled structure with those electrons localised in the gap. A DX centre isn't ruled out.", "These further numbers aren't settled. A state at a charge of 0 isn't counted, since some of the charge is in a band. If it is counted, then by HSE06's own states, at +1 and 0, (+1/0) lies 0.96 eV inside the conduction band. The energy of so spread an electron depends on the cell. At its one k-point, the perfect crystal's lowest empty level lies 1.16 eV above the conduction-band bottom, and the electron gains up to 0.10 eV by exchange with itself.", "With so narrow a gap in r²SCAN the bands are far from parabolic, so the band mass is rough, and so is a shallow level's depth. Only the nearest neighbours are listed, so longer bonds may be left out.", "The remaining notes are on the crystal's structure and ground state.", "In r²SCAN+rVV10, a gap as narrow as this crystal's is often half the real one, or less."], "on_the_method": {"known_error": "Twenty donors' levels were 0.13 eV from measured ones on average, but the eight deeper than 0.1 eV were 0.3 off and the worst 1.2."}}, "run_times": {"this_property": ["Our DFT code, r²SCAN single point, 2 runs (4 atoms): 6 s (108 k-points) and 12 s (392 k-points) on 4 vCPUs (AMD EPYC).", "Our DFT code, r²SCAN single point with band energies, 4 runs (4 atoms, 242 k-points): from 7 s (bands at 12 k-points) to 20 s (bands at 150 k-points) on 4 vCPUs (AMD EPYC), summing to 45 s.", "Our DFT code, HSE06 single point with band energies, 2 runs (4 atoms, 196 k-points): 29 s (bands at 1 k-point) and 58 s (bands at 3 k-points) on 16 vCPUs (AMD EPYC).", "Our DFT code, r²SCAN single point with band energies (4 atoms, 196 k-points, bands at 4 k-points): 8 s on 4 vCPUs (Intel Xeon Platinum 8488C).", "Our DFT code, r²SCAN DFPT permittivity and Born charges with their ground state (4 atoms, 108 k-points): 4.6 min on 4 vCPUs (Intel Xeon Platinum 8259CL).", "Our DFT code, r²SCAN DFPT Γ-point phonons with their ground state (4 atoms, 108 k-points): 3.9 min on 4 vCPUs (Intel Xeon 6975P-C).", "pydefect, finite-size charge corrections, 10 runs: 2 to 3 s each on 4 vCPUs (AMD EPYC), summing to 27 s.", "Its runs, timed or not, include those on the perfect crystal, and the semilocal search for the defect's structures."]}}